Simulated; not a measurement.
{"formula": "ZnS", "space_group": "P6_3mc", "property": "a calculation that gave no result", "of": {"calculation": "a search for hops in a learned potential", "settings": {"ion": "S", "by": "interstitial"}}, "method": {"name": "a search for hops in a learned potential, for the crystal as relaxed in r²SCAN", "program": "UPET 0.3.1, and the DFT code"}, "notes": ["The remaining notes are on the crystal's structure and ground state.", "The gap in r²SCAN is typically 20 to 30% too narrow, by our tests."], "structure": {"cell": {"a": 3.811, "c": 31.137}, "sites": [["Zn", "2a", 0, 0, 0], ["Zn", "2a", 0, 0, 0.2002], ["Zn", "2b", "1/3", "2/3", 0.1001], ["Zn", "2b", "1/3", "2/3", 0.4001], ["Zn", "2b", "1/3", "2/3", 0.8001], ["S", "2a", 0, 0, 0.0749], ["S", "2a", 0, 0, 0.2751], ["S", "2b", "1/3", "2/3", 0.1752], ["S", "2b", "1/3", "2/3", 0.475], ["S", "2b", "1/3", "2/3", 0.8751]], "relaxed_in": "r²SCAN", "starting_structure": "a measured one from the Crystallography Open Database"}, "ground_state": {"method": "r²SCAN", "program": "dft", "energy_above_hull_meV_per_atom": 0, "magnetic_order": "none"}, "notes_on_the_results": {"notes": ["No barrier is given for interstitial S, since the search in the learned potential failed to reach the saddle of a hop that may decide the barrier, and a second search, in PET-OMat, gave no sound path either. So DFT had no sound path to calculate. The search ran in the learned potential PET-MAD, in a supercell of 80 atoms that repeats every 7.6 Å, with the crystal's lattice held. The interstitial and its saddles were then relaxed again in a cell of 320 atoms (15.2 Å), whose energies are given. The potential has no notion of charge. The interstitial can rest in several forms. Form A is a pair of S atoms 2.06 Å apart that share one S3 site. Form B, which is 0.13 eV higher, is a pair of S atoms 2.09 Å apart that share one S2 site. Form C, which is 0.15 eV higher, is a pair of S atoms 2.09 Å apart that share one S5 site. Form D, which is 0.13 eV higher, is a pair of S atoms 2.09 Å apart that share one S1 site. Energies are counted from the interstitial's lowest form. The interstitial's lowest hops are one from form D to form D, of 1.56 Å in the ab plane, with its saddle at 0.16 eV; one from form B to form B, of 1.56 Å in the ab plane, at 0.18 eV; one from form C to form C, of 1.56 Å along a, at 0.20 eV; one from form A to form A, of 1.49 Å in the ab plane, at 0.25 eV; one from form A to form B, in which 3 atoms move together, by 1.77, 1.28 and 0.91 Å, at 0.39 eV. Of 20 candidate hops, 12 were followed to a saddle, and 5 of those proved to be several hops in a row. As the potential relaxes them, without DFT, the hops that it followed to a saddle cross the crystal in the ab plane at 0.39 eV, which is at best an upper limit. That figure doesn't count as a value. Halfway along, and roughly relaxed by the potential in the smaller cell, one hop whose saddle wasn't reached lies at 0.22 eV. The search broke down there, so that is no result. Its band had its highest image at 3.51 eV when given up, which is no result either. The search was then repeated with PET-OMat as the potential. As the potential relaxes them, without DFT, the hops that it followed to a saddle cross the crystal in the ab plane at 0.35 eV, which is at best an upper limit. That figure doesn't count as a value. Halfway along, and roughly relaxed by the potential in the smaller cell, one hop whose saddle wasn't reached lies at 0.24 eV. The search broke down there, so that is no result. Its band had its highest image at 3.45 eV when given up, which is no result either. Every barrier, place, length and energy here, but the perfect crystal's, comes from structures that the learned potential relaxed and DFT didn't. Fixed settings of the search for hops, unless a run says otherwise: BFGS relaxes the defect's forms to 0.015 eV/Å or for 150 steps, whichever comes first. Each hop is first relaxed halfway along, in up to 5 of the roomiest ways past the atoms in between. Only hops that may bear on a barrier, and a few more, get a band, by one of those ways. Another way gets one only if its middle lies below that band's top, so a lower way can be missed. A band starts with 5 to 9 images between its ends, and has springs of 1 eV/Å² and the improved tangent. FIRE moves it to 0.3 eV/Å or for 25 steps, and then, with its top image climbing and looser limits for the others, to 0.04 eV/Å or for 80 steps. A band that passes a resting place is split there. A top image that hasn't settled is then moved on its own, by BFGS. A hop is given up if its ends relax to other places, if over 0.12 eV/Å is left on its top image, or if an atom jumps over 2.2 Å between images. In a larger cell BFGS relaxes each form and saddle to 0.01 eV/Å or for 110 steps, with a saddle kept from moving along its band. Any band still running 120 minutes into the search is stopped, and so is any relaxation at 180 minutes. Within one search, any second potential only recalculates the energies, with no atom moved, and its figures aren't given here."]}, "run_times": {"this_calculation": ["The learned potential PET-MAD, relaxations and nudged elastic bands for an interstitial's hops, then single points of the smaller cell in PET-OMat (81 atoms, at least 12 paths, minima and saddles relaxed again with 321 atoms): 45 min on 16 vCPUs (AMD EPYC).", "The learned potential PET-OMat, relaxations and nudged elastic bands for an interstitial's hops, then single points of the smaller cell in PET-MAD (81 atoms, at least 9 paths, minima and saddles relaxed again with 321 atoms): 20 min on 16 vCPUs (AMD EPYC).", "Together these used 17 vCPU-hours."]}}